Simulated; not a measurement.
{"title": "Si₂H₆(g) → SiH₃* + SiH₃*, at whichever two nearby dimer atoms give the lowest path (bare Ge and bare Ge) on Si(001)-2×1, with its top three layers of Ge", "sort": "dissociative adsorption", "process": "epitaxy on Si from the vapour, or its doping, pretreatment or contamination", "equation": "Si₂H₆(g) → SiH₃* + SiH₃*", "surface": "Si(001)-2×1, with its top three layers of Ge: rows of dimers, eight to a cell. It is clean. The site is whichever two nearby dimer atoms give the lowest path (Ge and Ge), which are bare. In the equation, * marks a group on the surface.", "molecules": ["disilane"], "series": [{"series": "dissociative adsorption, as the top layers change (reaction: Si₂H₆(g) → SiH₃* + SiH₃*; crystal: Si; face: (001)-2×1; cover of the other sites: none; site: whichever two nearby dimer atoms give the lowest path)", "what_changes": "the top layers", "here": "with its top three layers of Ge, at whichever two nearby dimer atoms give the lowest path (bare Ge and bare Ge)"}, {"series": "dissociative adsorption, as the reaction changes (crystal: Si; face: (001)-2×1; cover of the other sites: none; top layers: with its top three layers of Ge; at whichever two nearby dimer atoms give the lowest path (bare Ge and bare Ge))", "what_changes": "the reaction", "here": "Si₂H₆(g) → SiH₃* + SiH₃*"}], "method": {"slab": "The slab has 7 atomic layers, and was built at the bulk's r²SCAN+rVV10 lattice constants. Its lowest two layers are held, as is the underside's ending of H. The top's reconstruction and cover were chosen, and weren't tested against others. For this record DFT relaxed all but the 64 held atoms of the slab's 144 (Ge₄₈Si₆₄H₃₂), in a periodic cell of 15.37 by 15.37 Å at 90° (2.36 nm²) that is 27.5 Å high.", "dft": "Plane-wave PAW DFT in our DFT code, with a cutoff of 510 eV (around which the plane waves fade out), the single k-point (0.25, 0.25), Gaussian smearing of 0.02 eV and a dipole correction. Each gas is one molecule in a box, at the same cutoff. Structures were converged on r²SCAN+rVV10's own forces, to 0.03 eV/Å unless a doubt says otherwise, by our optimiser, in which a learned potential only chooses the next point. Each energy is then a single point with a search for lower electronic states, magnetic ones included. The values in HSE06-D3(BJ), rev-vdW-DF2 and RPBE are such single points on r²SCAN+rVV10's structures, and not those methods' own minima or saddles. RPBE has no dispersion term, so can put a state that dispersion binds, as it does a large adsorbed molecule, far too high.", "search": "Paths were searched with the potential PET-MAD (PET-MAD-S 1.6, learned from r²SCAN without spin), with D3(BJ) added. From 10 choices of reacting atoms it relaxed 144 poses with the bonds half made, tried to climb from 22 of them to saddles, and drove the bonds from 26 other starts, and found 6 paths, repeats included. The choices were of these sorts: the two halves go to the two atoms of one dimer; the two halves go to neighbouring atoms of two dimers in one row; the two halves go to facing atoms of two dimer rows; the two halves go to opposite ends of two neighbouring dimers. 4 of the lowest paths were then tried in DFT. The record gives one that runs downhill from the gas if there is one, and otherwise the lowest, preferring those without side reactions. Each saddle has a negative curvature in DFT, and was followed down on both sides. A lower path, or another reaction altogether, may exist. Any barrier between the gas and the path's start wasn't searched for in DFT.", "zero_point_terms": "They are harmonic, from the vibrations of 15 atoms at and around the reacting bonds, with all the others held. Each is for r²SCAN+rVV10's own states, and needn't suit a method whose value is between others.", "warnings": "The optimiser's points go through the program's interface for dynamics, which can warn of a trajectory's energy whenever the search jumps to an unrelated structure. A real change of electronic state at a given structure shows against its single point, and is then listed as a doubt."}, "known_errors": ["This sort of step missed our check against measurements. Against 3 measured activation energies of hydrides' and HCl's sticking on Si(001) and Ge(001), with zero-point terms added and the lowest of our mechanisms for each, r²SCAN+rVV10 was off by 0.33 eV on average (98% of their mean size), and too low in each. On the same structures the error was 0.26 eV (77%) in HSE06-D3(BJ), 0.21 eV (62%) in rev-vdW-DF2, 0.19 eV (57%) in RPBE. An apparent activation energy of sticking is only a rough measure of the saddle's energy from the gas.", "In 94 random steps of this kind, a second search with two to four times the tries found a path more than 0.1 eV lower, or one with no barrier, in 6, where barriers averaged 1.0 eV. Six slower ones hadn't ended, and neither search can find a mechanism that wasn't among its routes.", "On our structures, mostly of non-metals, VASP's single points repeated 133 of r²SCAN+rVV10's barriers to 0.008 eV on average (1% of their mean size), and 159 reaction energies to 0.012 eV (1%). A finer k-mesh moved such values by under 0.01 eV on average (under 1%), and by 0.17 eV at most.", "Energies are electronic ones, extrapolated to no smearing, with no zero-point, thermal or entropy terms and no spin–orbit coupling. They hold for this slab and coverage, and the slab's size wasn't varied for this case."], "reacting_bonds": {"site_and_mechanism": "the two halves go to neighbouring atoms of two dimers in one row", "bonds_to_form": ["Si145–Ge11", "Si146–Ge15"], "bonds_to_break": ["Si145–Si146"]}, "outcome": "One saddle was found on the path.", "values": [{"quantity": "barrier", "definition": "The energy of the saddle less that of the path's start.", "eV": {"r²SCAN+rVV10": 0.92, "HSE06-D3(BJ)": 0.97, "rev-vdW-DF2": 1.04, "RPBE": 0.98}, "agreement": "The slab's 3 methods with dispersion span 0.12 eV, or 13% of r²SCAN+rVV10's value.", "zero_point_term_to_add_eV": {"r²SCAN+rVV10": -0.03}}, {"quantity": "saddle's energy from the gas", "definition": "The energy of the saddle less that of the reactants apart. It's negative where the saddle lies below the gas's level.", "eV": {"r²SCAN+rVV10": 0.37, "HSE06-D3(BJ)": 0.23, "rev-vdW-DF2": 0.58, "RPBE": 1.21}, "agreement": "The slab's 3 methods with dispersion agree on the sign, and span 0.35 eV, or 95% of r²SCAN+rVV10's value. RPBE, without dispersion, has the same sign as r²SCAN+rVV10.", "zero_point_term_to_add_eV": {"r²SCAN+rVV10": -0.02}}, {"quantity": "reverse barrier", "definition": "The energy of the saddle less that of the path's end.", "eV": {"r²SCAN+rVV10": 2.07, "HSE06-D3(BJ)": 2.09, "rev-vdW-DF2": 1.94, "RPBE": 1.9}, "agreement": "The slab's 3 methods with dispersion span 0.15 eV, or 7% of r²SCAN+rVV10's value.", "zero_point_term_to_add_eV": {"r²SCAN+rVV10": -0.06}}, {"quantity": "largest rise", "definition": "Each method's own largest rise from one state to a later one, between the reactants and the products, among the states that it calculated. In r²SCAN+rVV10 it's from the path's start to the saddle.", "eV": {"r²SCAN+rVV10": 0.92, "HSE06-D3(BJ)": 0.97, "rev-vdW-DF2": 1.04, "RPBE": 1.21}, "agreement": "The slab's 3 methods with dispersion span 0.12 eV, or 13% of r²SCAN+rVV10's value.", "zero_point_term_to_add_eV": {"r²SCAN+rVV10": -0.03}}, {"quantity": "adsorption energy", "definition": "The energy of the path's start less that of the reactants apart. It's negative where the gas binds, before it reacts. Only places near the reacting sites were searched.", "eV": {"r²SCAN+rVV10": -0.55, "HSE06-D3(BJ)": -0.74, "rev-vdW-DF2": -0.46, "RPBE": 0.23}, "agreement": "The slab's 3 methods with dispersion agree on the sign, and span 0.28 eV, or 51% of r²SCAN+rVV10's value. RPBE, without dispersion, has the opposite sign to r²SCAN+rVV10.", "zero_point_term_to_add_eV": {"r²SCAN+rVV10": 0.02}}, {"quantity": "reaction energy", "definition": "The energy of the path's end less that of the reactants apart. It's negative where the step releases energy. The product is the minimum in which this path ends, and may not be the lowest.", "eV": {"r²SCAN+rVV10": -1.7, "HSE06-D3(BJ)": -1.86, "rev-vdW-DF2": -1.36, "RPBE": -0.69}, "agreement": "The slab's 3 methods with dispersion agree on the sign, and span 0.50 eV, or 29% of r²SCAN+rVV10's value. RPBE, without dispersion, has the same sign as r²SCAN+rVV10.", "zero_point_term_to_add_eV": {"r²SCAN+rVV10": 0.04}}, {"quantity": "reaction energy to the lowest product found", "definition": "The same equation's energy, to the lowest product of a separate search over sites and conformers, which a learned potential proposed and DFT relaxed. No path to that product was calculated. This case's series take this value. Its route or site, before it relaxed: the two halves go to the two atoms of one dimer. In it Ge11 is bonded to Si146, Ge23, Ge27 and Ge12; Ge12 is bonded to Si145, Ge28, Ge24 and Ge11; Si145 is bonded to H152, H150, H151 and Ge12; Si146 is bonded to H149, H148, H147 and Ge11.", "eV": {"r²SCAN+rVV10": -1.95, "HSE06-D3(BJ)": -2.12, "rev-vdW-DF2": -1.58, "RPBE": -0.96}, "agreement": "The slab's 3 methods with dispersion agree on the sign, and span 0.54 eV, or 28% of r²SCAN+rVV10's value. RPBE, without dispersion, has the same sign as r²SCAN+rVV10."}], "rate_constants": {"about": "log₁₀ of rates in s⁻¹ over one saddle at one site, by harmonic transition-state theory. Each takes its method's energies, and r²SCAN+rVV10's quantum vibrations of the atoms that the zero-point terms cover, with those under 50 cm⁻¹ raised to that. The spread is that of the methods with dispersion. It isn't the whole error, since tunnelling, other paths, anharmonic motion and the other atoms' entropy are left out. None is given where a barrier is too low for the theory, or from a molecule that the method binds by under 3kT. They haven't been checked against measurements, and aren't rates of growth or etching.", "tables": [{"of": "From the gas over the saddle. It's for a free site and an ideal gas at 1 Torr, and holds while adsorbed molecules mostly desorb again. None is given where they would mostly fill the site.", "rates": [{"celsius": 400, "log10_per_second": {"r²SCAN+rVV10": -1.7, "HSE06-D3(BJ)": -0.7, "rev-vdW-DF2": -3.2, "RPBE": -8.0}, "spread_in_decades": 2.5}, {"celsius": 600, "log10_per_second": {"r²SCAN+rVV10": -0.9, "HSE06-D3(BJ)": -0.2, "rev-vdW-DF2": -2.1, "RPBE": -5.8}, "spread_in_decades": 1.9}, {"celsius": 800, "log10_per_second": {"r²SCAN+rVV10": -0.4, "HSE06-D3(BJ)": 0.2, "rev-vdW-DF2": -1.4, "RPBE": -4.4}, "spread_in_decades": 1.6}, {"celsius": 1000, "log10_per_second": {"r²SCAN+rVV10": 0.0, "HSE06-D3(BJ)": 0.5, "rev-vdW-DF2": -0.9, "RPBE": -3.4}, "spread_in_decades": 1.4}]}, {"of": "From the path's start over the saddle. The molecule can desorb instead, so this doesn't rank gases by how readily they react.", "rates": [{"celsius": 400, "log10_per_second": {"r²SCAN+rVV10": 5.1, "HSE06-D3(BJ)": 4.7, "rev-vdW-DF2": 4.2, "RPBE": null}, "spread_in_decades": 0.9}, {"celsius": 600, "log10_per_second": {"r²SCAN+rVV10": 6.6, "HSE06-D3(BJ)": 6.3, "rev-vdW-DF2": 5.9, "RPBE": null}, "spread_in_decades": 0.7}, {"celsius": 800, "log10_per_second": {"r²SCAN+rVV10": 7.5, "HSE06-D3(BJ)": 7.3, "rev-vdW-DF2": 7.0, "RPBE": null}, "spread_in_decades": 0.5}, {"celsius": 1000, "log10_per_second": {"r²SCAN+rVV10": 8.2, "HSE06-D3(BJ)": 8.0, "rev-vdW-DF2": 7.7, "RPBE": null}, "spread_in_decades": 0.5}]}, {"of": "Backwards from the path's end over the saddle.", "rates": [{"celsius": 400, "log10_per_second": {"r²SCAN+rVV10": -3.0, "HSE06-D3(BJ)": -3.1, "rev-vdW-DF2": -2.0, "RPBE": -1.7}, "spread_in_decades": 1.1}, {"celsius": 600, "log10_per_second": {"r²SCAN+rVV10": 0.5, "HSE06-D3(BJ)": 0.4, "rev-vdW-DF2": 1.3, "RPBE": 1.5}, "spread_in_decades": 0.9}, {"celsius": 800, "log10_per_second": {"r²SCAN+rVV10": 2.7, "HSE06-D3(BJ)": 2.6, "rev-vdW-DF2": 3.3, "RPBE": 3.5}, "spread_in_decades": 0.7}, {"celsius": 1000, "log10_per_second": {"r²SCAN+rVV10": 4.2, "HSE06-D3(BJ)": 4.1, "rev-vdW-DF2": 4.7, "RPBE": 4.8}, "spread_in_decades": 0.6}]}]}, "notes": ["The first path began above the adsorbed complex, and had its top at +0.45 eV from the reactants apart in r²SCAN+rVV10. So the potential also drove the step's bonds from that complex, and DFT tried the lowest of those paths. This record gives the second path. The first's last energy is -1.94 eV."], "states": {"about": "All of these are r²SCAN+rVV10's, unless a key names another method. An atom's number is its place in the cell, and a bonded neighbour is any atom within about 1.3 times the sum of the covalent radii, which at a saddle can be a mere contact. Energies count from the surface before the step, with any arriving gas far away. An imaginary wavenumber is from DFT's curvature along a direction that the optimiser's model gave, so its size is a lower limit. Stiff vibrations are the harmonic ones above 1300 cm⁻¹, of the atoms around the reacting bonds alone. Bader's charges are left out where their basins were doubtful, and on a slab with covalent bonds between like atoms, where their signs can mislead. Löwdin's are on another scale, and are too positive by the electrons that their orbitals miss, as their mean shows. A slab's gap and edges are those of the whole thin slab at its k-points, surface states and underside included, so they aren't the material's own. Those points omit Γ, so they can overstate even the slab's gap, and serve only to compare states. Where a molecule has no bound empty level, its LUMO is a state of its box. The dipole is the whole cell's, and is positive where its positive end is on top.", "in_order": [{"state": "the surface before the step", "is": "a minimum", "bonded_neighbours_Å": {"Ge11": "Ge23 2.49, Ge27 2.49, Ge12 2.51", "Ge15": "Ge27 2.40, Ge31 2.40, Ge16 2.51"}, "loewdin_charges_e": {"Ge11": -0.09, "Ge15": 0.22, "mean of all atoms": 0.04}, "gap_eV": {"r²SCAN+rVV10": 0.83, "HSE06-D3(BJ)": 1.22}, "band_edges_from_the_vacuum_eV": {"r²SCAN+rVV10": {"highest_filled": -5.01, "lowest_empty": -4.18}, "HSE06-D3(BJ)": {"highest_filled": -5.13, "lowest_empty": -3.91}}, "dipole_e_Å": -0.07}, {"state": "the arriving gas", "is": "a molecule of Si₂H₆", "lengths_Å": {"Si145–Si146": 2.34}, "stiff_vibrations_per_cm": [2209, 2214, 2215, 2216, 2224, 2225], "bonded_neighbours_Å": {"Si145": "H150 1.48, H151 1.48, H152 1.48, Si146 2.34", "Si146": "H149 1.48, H148 1.48, H147 1.48, Si145 2.34"}, "loewdin_charges_e": {"Si145": 0.4, "Si146": 0.4, "mean of all atoms": 0.05}, "homo_lumo_gap_eV": {"r²SCAN+rVV10": 7.19, "HSE06-D3(BJ)": 7.45}}, {"state": "the path's start", "is": "a minimum", "energy_eV": -0.55, "lengths_Å": {"Si145–Ge11": 4.07, "Si146–Ge15": 3.31, "Si145–Si146": 2.34}, "stiff_vibrations_per_cm": [1911, 2204, 2212, 2220, 2222, 2239], "bonded_neighbours_Å": {"Ge11": "Ge27 2.49, Ge23 2.49, Ge12 2.51", "Ge15": "H147 1.95, Ge27 2.42, Ge31 2.42, Ge16 2.55", "Si145": "H151 1.48, H150 1.48, H152 1.48, Si146 2.34", "Si146": "H149 1.48, H148 1.48, H147 1.53, Si145 2.34"}, "loewdin_charges_e": {"Ge11": -0.12, "Ge15": 0.2, "Si145": 0.39, "Si146": 0.47, "mean of all atoms": 0.04}, "gap_eV": {"r²SCAN+rVV10": 0.84, "HSE06-D3(BJ)": 1.23}, "dipole_e_Å": 0.18, "other_bonds_since_the_reactants": "Ge15–H147 formed"}, {"state": "the saddle", "is": "a saddle", "energy_eV": 0.37, "lengths_Å": {"Si145–Ge11": 2.5, "Si146–Ge15": 2.7, "Si145–Si146": 2.46}, "angles_deg": {"Si146–Si145–Ge11": 90, "Si145–Si146–Ge15": 119}, "imaginary_wavenumber_per_cm": 130, "stiff_vibrations_per_cm": [1447, 1851, 2087, 2159, 2195, 2210], "bonded_neighbours_Å": {"Ge11": "Ge27 2.43, Ge23 2.43, Ge12 2.47, Si145 2.50", "Ge15": "H147 1.68, Ge27 2.44, Ge31 2.45, Ge16 2.56, Si146 2.70", "Si145": "H151 1.48, H152 1.50, H150 1.55, Si146 2.46, Ge11 2.50", "Si146": "H148 1.49, H149 1.49, H147 1.73, Si145 2.46, Ge15 2.70"}, "loewdin_charges_e": {"Ge11": -0.04, "Ge15": 0.12, "Si145": 0.42, "Si146": 0.3, "mean of all atoms": 0.04}, "gap_eV": {"r²SCAN+rVV10": 0.8, "HSE06-D3(BJ)": 1.18}, "dipole_e_Å": -0.17, "other_bonds_since_the_reactants": "Ge15–H147 formed"}, {"state": "the path's end", "is": "a minimum", "energy_eV": -1.7, "lengths_Å": {"Si145–Ge11": 2.37, "Si146–Ge15": 2.39, "Si145–Si146": 4.17}, "stiff_vibrations_per_cm": [2185, 2200, 2200, 2208, 2216, 2226], "bonded_neighbours_Å": {"Ge11": "Si145 2.37, Ge23 2.42, Ge27 2.42, Ge12 2.48", "Ge15": "Si146 2.39, Ge27 2.42, Ge31 2.43, Ge16 2.58", "Si145": "H151 1.48, H150 1.48, H152 1.49, Ge11 2.37", "Si146": "H147 1.49, H148 1.49, H149 1.49, Ge15 2.39"}, "loewdin_charges_e": {"Ge11": -0.03, "Ge15": -0.05, "Si145": 0.45, "Si146": 0.41, "mean of all atoms": 0.04}, "gap_eV": {"r²SCAN+rVV10": 0.77, "HSE06-D3(BJ)": 1.15}, "dipole_e_Å": -0.02}]}, "structures": {"about": "Positions in Å of the reacting groups and the atoms that hold them, with the vacuum along +z. The slab is periodic in its plane, so two bonded atoms may be printed a cell apart. The minima and saddles are r²SCAN+rVV10's.", "the path's start": "Ge11 8.20 7.71 15.63; Ge12 10.56 7.70 14.77; Ge15 8.62 11.52 14.87; Ge16 11.05 11.53 15.65; Ge23 7.75 5.91 13.96; Ge27 7.76 9.47 13.93; Ge31 7.76 13.59 13.95; Si145 5.54 9.69 17.99; Si146 6.74 11.66 17.59; H147 7.92 11.31 16.67; H148 7.39 12.19 18.81; H149 6.00 12.75 16.91; H150 4.31 10.03 18.75; H151 6.39 8.79 18.80; H152 5.18 9.01 16.72", "the saddle": "Ge11 8.31 7.67 15.30; Ge12 10.70 7.73 14.70; Ge15 8.53 11.54 15.12; Ge16 11.02 11.58 15.71; Ge23 7.72 5.78 13.89; Ge27 7.74 9.57 13.91; Ge31 7.78 13.55 13.93; Si145 7.92 8.02 17.75; Si146 7.53 10.42 17.36; H147 7.64 11.91 16.50; H148 7.98 11.12 18.59; H149 6.04 10.52 17.26; H150 7.11 8.77 18.83; H151 9.30 7.94 18.31; H152 7.24 6.70 17.92", "the path's end": "Ge11 8.32 7.70 15.18; Ge12 10.76 7.73 14.71; Ge15 8.41 11.57 15.28; Ge16 10.96 11.57 15.69; Ge23 7.72 5.76 13.87; Ge27 7.74 9.69 13.92; Ge31 7.79 13.51 13.96; Si145 7.73 7.42 17.46; Si146 7.12 11.54 17.29; H147 6.23 12.73 17.34; H148 8.00 11.55 18.49; H149 6.28 10.32 17.33; H150 6.25 7.43 17.59; H151 8.31 8.50 18.30; H152 8.26 6.11 17.90"}, "run_times": ["relaxations with the learned potential PET-MAD and D3(BJ) (144 atoms): 39 s on 8 vCPUs (AMD EPYC).", "r²SCAN+rVV10 relaxation in our DFT code, with the learned potential PET-MAD choosing the steps, 11 runs (144 to 154 atoms): 80 to 877 s each on 16 vCPUs (AMD EPYC, AMD EPYC 9755, Intel Xeon).", "r²SCAN+rVV10 single point in our DFT code, with a search for lower electronic states, 15 runs (144 to 152 atoms): 155 to 547 s each on 16 vCPUs (AMD EPYC, AMD EPYC 9755, Intel Xeon, Intel Xeon Platinum 8375C).", "search for the step's paths with the learned potential PET-MAD and D3(BJ) (152 atoms): 11,115 s on 16 vCPUs (Intel Xeon).", "r²SCAN+rVV10 relaxation of a molecule in our DFT code, with the learned potential PET-MAD choosing the steps (8 atoms): 16 s on 8 vCPUs (AMD EPYC).", "r²SCAN+rVV10 single point of a molecule in our DFT code, with a search for lower electronic states (8 atoms): 25 s on 8 vCPUs (AMD EPYC).", "r²SCAN+rVV10 search for saddles and their ends in our DFT code, with the learned potential PET-MAD choosing the steps, 2 runs (152 atoms): 2,229 to 2,388 s each on 16 vCPUs (AMD EPYC 9755, Intel Xeon).", "rev-vdW-DF2 single point of a molecule in our DFT code, with a search for lower electronic states (8 atoms): 11 s on 8 vCPUs (AMD EPYC).", "RPBE single point of a molecule in our DFT code, with a search for lower electronic states (8 atoms): 6 s on 8 vCPUs (AMD EPYC).", "HSE06-D3(BJ) single point of a molecule in our DFT code, with a search for lower electronic states (8 atoms): 13 s on 8 vCPUs (AMD EPYC).", "rev-vdW-DF2 single point in our DFT code, with a search for lower electronic states, 2 runs (144 to 152 atoms): 107 to 446 s each on 16 vCPUs (AMD EPYC, AMD EPYC 9755).", "RPBE single point in our DFT code, with a search for lower electronic states, 2 runs (144 to 152 atoms): 121 to 228 s each on 16 vCPUs (AMD EPYC 9755, Intel Xeon).", "HSE06-D3(BJ) single point in our DFT code, with a search for lower electronic states (144 atoms): 1,193 s on 16 vCPUs (Intel Xeon).", "rev-vdW-DF2 single points on 3 structures in our DFT code, with a search for lower electronic states, 2 runs (152 atoms): 344 to 738 s each on 16 vCPUs (AMD EPYC, AMD EPYC 9755).", "RPBE single points on 3 structures in our DFT code, with a search for lower electronic states, 2 runs (152 atoms): 531 to 567 s each on 16 vCPUs (AMD EPYC 9755, Intel Xeon).", "HSE06-D3(BJ) single points on 3 structures in our DFT code, with a search for lower electronic states, 2 runs (152 atoms): 82 to 131 s each on one H100.", "r²SCAN+rVV10 force constants by finite differences in our DFT code, 8 runs (144 to 152 atoms): 1,115 to 5,316 s each on 16 vCPUs (AMD EPYC, AMD EPYC 9755, Intel Xeon, Intel Xeon 6975P-C).", "r²SCAN+rVV10 force constants by finite differences in our DFT code (8 atoms): 80 s on 8 vCPUs (AMD EPYC).", "search for paths from the adsorbed complex with the learned potential PET-MAD and D3(BJ) (152 atoms): 6,505 s on 8 vCPUs (AMD EPYC 9755).", "r²SCAN+rVV10 search for a saddle in our DFT code, with the learned potential PET-MAD choosing the steps (152 atoms): 794 s on 16 vCPUs (AMD EPYC 9755).", "search for the lowest product with the learned potential PET-MAD and D3(BJ) (152 atoms): 616 s on 16 vCPUs (AMD EPYC).", "HSE06-D3(BJ) single point in our DFT code, with a search for lower electronic states (152 atoms): 28 s on one H100."]}